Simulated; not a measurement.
{"formula": "Rb3TbAc2Se6", "space_group": "C2/m", "property": "refractive index and optical absorption", "method": {"name": "r²SCAN+rVV10 by independent particles, moved to HSE06's gap, without excitons, local fields, phonons or spin–orbit coupling", "program": "our DFT code", "known_error": "We have no test with 4f electrons held in the core, and in our tests on 54 other crystals with direct gaps over 1.2 eV, it missed the refractive index measured below the gap by 3% on average."}, "notes": ["The 4f electrons of Tb are held in the core, so every transition from or to them is missing, and the real crystal can absorb light below these onsets.", "The onsets share the error of HSE06's gap. In our tests on six semiconductors with 4f electrons in the core, HSE06's gap was narrower than the measured one, mostly an edge of absorption, by 0.35 eV on average and by up to 0.6.", "Coordinates of k are in the reciprocal axes of the conventional cell.", "The remaining notes are on the crystal's structure and ground state.", "Tb is calculated as trivalent, with its 4f electrons held in the core, so their moment and levels are left out. Its PAW file is pslibrary's, regenerated with an added f projector that was set by agreement with VASP.", "The gap in r²SCAN+rVV10 is usually too narrow, but the 4f levels that are left out, above all Pr's and Tb's, can really lie inside a wide gap, and make the real one narrower still.", "With spin–orbit coupling a gap in r²SCAN+rVV10 is usually too narrow, so it needn't be nearer the real one than the gap without.", "The ground state's values with spin–orbit coupling are our DFT code's without it, plus the changes that VASP finds in r²SCAN, since our DFT code can't add it with our PAW files that hold 4f electrons in the core."], "caution": "Some of these results are doubtful; see the notes after them.", "structure": {"cell": {"a": 7.722, "b": 13.374, "c": 8.321, "beta": 108.06}, "sites": [["Rb", "2a", 0, 0, 0], ["Rb", "4g", 0, 0.331, 0], ["Tb", "2d", 0, 0.5, 0.5], ["Ac", "4h", 0, 0.1663, 0.5], ["Se", "4i", 0.2545, 0, 0.7065], ["Se", "8j", 0.226, 0.3425, 0.7059]], "relaxed_in": "r²SCAN+rVV10", "starting_structure": "a calculated one from the Alexandria database"}, "values": {"refractive_index_at_long_wavelengths": 2.19, "electronic_permittivity": 4.79, "refractive_index_at_589_nm": 2.31, "refractive_index_at_589_nm_by_polarisation": {"perpendicular to the ab plane": 2.22, "along b": 2.35, "along a": 2.35}, "birefringence_at_long_wavelengths": 0.099, "birefringence_at_589_nm": 0.13, "abbe_number": 12, "onset_of_direct_absorption_at_1_per_μm_eV": 3.42, "onset_above_band_gap_eV": 0.32, "onset_of_direct_absorption_at_10_per_μm_eV": 3.59, "direct_absorption_at_589_nm_per_μm": 0, "efficiency_of_an_ideal_solar_cell_0.5_μm_thick_by_direct_absorption_percent": 1.5}, "ground_state": {"method": "r²SCAN+rVV10", "program": "our DFT code", "energy_above_hull_meV_per_atom": 13, "magnetic_order_without_4f_moments": "none"}, "notes_on_the_results": {"notes": ["Every transition is moved up by 0.51 eV, which makes the least direct gap 3.34 eV, as in HSE06. The band gap in HSE06 is 3.11 eV, and without phonons nothing is absorbed between the two.", "The transition across r²SCAN+rVV10's least direct gap, at the zone-boundary point k = (0.5, 0.5, −0.5), is forbidden or nearly so: its Kane energy 2|p|²/m is under 0.01 eV. The first transition at that point whose mean Kane energy is 1 eV or more lies 0.08 eV higher.", "The polarisations' onsets lie close together: their spread, from where one reaches 1 per μm to where all do, is 0.08 eV.", "Up to 10 eV, the mean ε₂, smoothed by 0.1 eV, has peaks of 5.5 at 4.3 eV and 7.1 at 7.2 eV.", "Sunlight (AM1.5G) offers 1.3 mA/cm² above the band gap of 3.11 eV, of which a film 500 nm thick on a mirror, with no reflection at its front, absorbs 0.6 by direct transitions. With only the radiative loss of a perfect absorber with that gap, a film's efficiency would be 1.5%.", "Spin–orbit coupling, which is left out, narrows the least direct gap by an estimated 0.09 eV, and may move the onsets by as much.", "The remaining notes are on the crystal's structure and ground state.", "The ground state's band edges weren't searched for again with spin–orbit coupling, so its gap with that may be too wide."]}, "run_times": {"this_property": ["Our DFT code, HSE06 single point with band energies (12 atoms, 3×3×3 k-mesh, bands at 6 k-points): 4.6 min on 32 vCPUs (Intel Xeon).", "Our DFT code, r²SCAN+rVV10 single point with independent-particle optics, 2 runs (12 atoms, 45 k-points): 90 s (1 k-point for the optics, 58 empty bands) and 24 min (100 empty bands, k·p interpolation between the k-points) on 4 vCPUs (Intel Xeon).", "Together these used 4.2 vCPU-hours."]}}